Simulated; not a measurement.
{"formula": "HfZrN2", "space_group": "P6_3/mmc", "property": "plasma frequency and Fermi velocity", "method": {"name": "r²SCAN", "program": "The DFT code and BoltzTraP2 26.3.1", "known_error": "In our tests on 28 metals, its plasma frequencies missed the measured ones by 13% in the median and were mostly too high, most of all in the magnets Fe and FeSn, at 1.7 and 2.6 times the measured."}, "notes": ["BoltzTraP2 interpolated the bands from 192 irreducible k-points. The sums over the Fermi surface are at 300 K, without spin–orbit coupling. The plasma frequency is Drude's, unscreened. All electrons are taken to have one mean free path λ, which isn't calculated. Correlations that make electrons heavier are left out."], "caution": "The crystal's structure or ground state is in some doubt; see the notes after the results.", "structure": {"cell": {"a": 3.193, "c": 10.766}, "sites": [["Hf", "2a", 0, 0, 0], ["Zr", "2c", "1/3", "2/3", 0.25], ["N", "4f", "1/3", "2/3", 0.6151]], "relaxed_in": "r²SCAN", "starting_structure": "a calculated one from the Alexandria database"}, "values": {"plasma_frequency_eV": 1.74, "rms_fermi_velocity_1e5_m_per_s": 4.77, "resistivity_times_mean_free_path_1e-16_ohm_m2": 83.8, "lowest_plasma_frequency_eV": 1.36, "highest_plasma_frequency_eV": 2.31, "resistivity_times_mean_free_path_along_best_axis_1e-16_ohm_m2": 55.6, "resistivity_times_mean_free_path_along_worst_axis_1e-16_ohm_m2": 112}, "ground_state": {"method": "r²SCAN", "program": "dft", "energy_above_hull_meV_per_atom": 0, "magnetic_order": "none"}, "notes_on_the_results": {"notes": ["The plasma frequency is 1.36 eV in the ab plane and 2.31 along c, with a root mean square of 1.74.", "The resistivity times λ is 112 × 10⁻¹⁶ Ω m² in the ab plane and 55.6 along c, with a harmonic mean of 83.8.", "The remaining notes are on the crystal's structure and ground state.", "The ground state's bands, in r²SCAN, touch or overlap only slightly, and that functional can close a real gap."]}, "run_times": {"this_property": ["r²SCAN single point with band energies, 2 runs (8 atoms, 576 k-points): 10 s (bands at 81 k-points) and 12 s (bands at 192 k-points) on 4 vCPUs (AMD EPYC).", "r²SCAN single point with band energies (8 atoms, 576 k-points, bands at 320 k-points): 8 s on 16 vCPUs (AMD EPYC).", "BoltzTraP2, band interpolation and Boltzmann transport, 2 runs (8 atoms, 4 bands): 4 s (192 irreducible k-points) and 5 s (81 irreducible k-points) on 4 vCPUs (AMD EPYC).", "Together these used 4.2 vCPU-minutes."]}}